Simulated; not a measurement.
{"step": "AlF2I* → AlFI* + F*", "face": "NiAl(100)", "about": "Part of a network of reactions for the thermal atomic layer deposition of NiAl on itself. The slab was cut from the crystal at rev-vdW-DF2's lattice (a = 2.881 Å), and is 8.6 Å thick, with its lowest 57% of atoms held and Al outermost. In rev-vdW-DF2 its surface energy is 26% above that of the lowest face that was tried, (110), at chemical potentials midway between those of the film's equilibria with its two neighbouring solids. In rev-vdW-DF2's tests of this slab with Cl, CO and an adatom, a finer k-mesh than the energies' moved an energy of adsorption by up to 0.02 eV (1.4%), a wider cell (where the site was the same) by 0.007 eV (0.4%), and more held layers by 0.03 eV (1.9%), where the percentages are of those energies' mean size.", "method": "Plane-wave PAW DFT in our DFT code. rev-vdW-DF2 made the structures and vibrations, from starts that learned potentials proposed, and r²SCAN+rVV10, optB88-vdW and RPBE are single points on those structures. optB88-vdW is close kin to rev-vdW-DF2, so their agreement shows little, and RPBE has no dispersion, so it binds large fragments too weakly. A star marks what is adsorbed. Each fragment is alone in its cell on a clean face, where a film that grows is crowded and rough. Energies are electronic, with no zero-point energy unless they say so. The slab is Al48Ni36, with its lowest 48 atoms held, in a cell of 1.00 nm² by 27.5 Å, with a dipole correction. Its k-mesh is 2×2 shifted for structures and 3×3 shifted for energies, which are extrapolated from a Gaussian smearing of 0.2 eV. Each energy had a search for lower electronic states. rev-vdW-DF2's also tested for a magnet, and the other methods have spin only where it found one. Wavenumbers are with the slab held still, so by the reduced mass the stretch of a bond to one of its atoms is too low, by up to about half where that atom is much the lighter. Reactants and products are each at their lowest found, and apart, from runs that aren't among those timed here. Free molecules and solids were relaxed in rev-vdW-DF2 too, in cells and meshes of their own, and each method has one cutoff for them and the slab. Atoms count as bonded within 1.22 times the sum of their covalent radii plus 0.1 Å, and hollows of different stacking aren't told apart.", "search": "The learned potential PET-MAD began 18 scans and 40 guesses with the bonds half made, and refined the lowest, which it also tried at 24 other places. Another learned potential climbed from 32 copies of the lowest tops. DFT tried 3 of the lowest paths, and a lower one may exist. Moves between sites and conformers are taken to be faster than the step. One calculator jumped between all these structures, which is the likely cause of any warning on its trajectory's energy.", "known_errors": ["Against 15 barriers of small molecules on Ru, Rh, Ir and NiAl, derived from measurements (three are those of functionals that match molecular beams, one of them RPBE), the mean absolute error was 0.41 eV (46% of the mean size) in rev-vdW-DF2, 0.50 (55%) in r²SCAN+rVV10, 0.35 (39%) in optB88-vdW and 0.16 (18%) in RPBE. On average rev-vdW-DF2 put the 7 from the gas 0.56 eV (77%) too low, the 5 splittings on the surface 0.29 eV (31%) too low and the 3 recombinations 0.28 eV (22%) too high. In rev-vdW-DF2, 29 differences between them of over 0.2 eV (0.87 on average) were 58% off, and 86% had the right sign. So rev-vdW-DF2 missed our pass mark (0.2 eV and 25%, with differences under 50% off and 85% right in sign). RPBE met it. Trends between faces are barely tested. No measured case had a halogen, a precursor or a large ligand, or was on Mo or a silicide.", "In all 26 whole reactions that were checked against tabulated enthalpies (of metal halides, carbonyls and RuO₄), all four methods put the way from the gaseous precursor to the film too far uphill, by a mean 1.6 to 1.9 eV a molecule (47% to 57% of the mean size). Their spread doesn't show this error, and how it's shared among the steps is unknown.", "A random 162 steps were searched again on PET-MAD alone, about three times as hard and from another seed. In rev-vdW-DF2 its top was over 0.1 eV lower (about 14% of a typical barrier) in 24, and that much higher in 11. Only 10 of the lower ones were converged saddles that lead to the products, and those were at most 0.5 eV lower.", "As a test of the program alone, VASP made r²SCAN+rVV10 single points on the same structures for 1099 steps of smaller fragments without spin. Its barriers differed from our DFT code's by a mean 0.004 eV (0.6% of their mean size), and by at most 0.03."], "outcome": "The top is a saddle that was converged on DFT's forces, with a negative curvature along its mode. DFT relaxations from its two sides gave the structures before and after it. Those could stop at 0.05 eV/Å, so either may be a shelf and no true minimum.", "top_above_the_reactants_eV": {"rev-vdW-DF2": 0.5, "r²SCAN+rVV10": 0.63, "optB88-vdW": 0.51, "RPBE": 0.46, "range": "0.17 eV, 32% of their mean size (0.13 eV without RPBE)"}, "top_above_the_free_molecule_eV": {"rev-vdW-DF2": -2.4, "r²SCAN+rVV10": -2.53, "optB88-vdW": -2.47, "RPBE": -1.66, "range": "0.87 eV, 38% of their mean size (0.13 eV without RPBE)", "signs": "agree"}, "reaction_energy_eV": {"rev-vdW-DF2": 0.16, "r²SCAN+rVV10": 0.26, "optB88-vdW": 0.16, "RPBE": 0.04, "range": "0.22 eV, 142% of their mean size (0.10 eV without RPBE)", "signs": "agree"}, "rates": {"about": "By transition-state theory, at kT/h over the highest in free energy of the top and the two sides, with no tunnelling, diffusion or count of equivalent paths. Where two fragments meet, a constant is per site, and is to be multiplied by both coverages. The adsorbate's atoms vibrate harmonically on a rigid slab, with imaginary modes and those under 50 cm⁻¹ raised to that, which understates the entropy of what is loosely bound.", "°C": [200, 300, 400], "forward": {"rev-vdW-DF2_zero_point_change_to_the_top_eV": -0.02, "rev-vdW-DF2_prefactor_over_the_top_at_300_°C_per_s": "9.7e+12", "log10_rate_constant_per_s": {"rev-vdW-DF2": [7.8, 8.8, 9.4], "r²SCAN+rVV10": [6.5, 7.6, 8.5], "optB88-vdW": [7.8, 8.8, 9.4], "RPBE": [8.3, 9.1, 9.7], "range": [1.8, 1.5, 1.2], "range_without_RPBE": [1.3, 1.2, 0.9]}}, "backward": {"rev-vdW-DF2_zero_point_change_to_the_top_eV": -0.01, "rev-vdW-DF2_prefactor_over_the_top_at_300_°C_per_s": "1.8e+12", "log10_rate_constant_per_s": {"rev-vdW-DF2": [8.7, 9.3, 9.8], "r²SCAN+rVV10": [8.3, 9.0, 9.5], "optB88-vdW": [8.7, 9.3, 9.8], "RPBE": [7.8, 8.6, 9.2], "range": [0.9, 0.7, 0.6], "range_without_RPBE": [0.4, 0.3, 0.3]}}, "from_the_gas": {"about": "Of an ideal gas that is trapped at every collision, and then either leaves or takes this step, on 15 sites a nm².", "collisions_per_site_and_s_at_10_Pa": [5800.0, 5300.0, 4900.0], "log10_chance_per_collision": {"rev-vdW-DF2": [0.0, 0.0, 0.0], "r²SCAN+rVV10": [0.0, 0.0, 0.0], "optB88-vdW": [0.0, 0.0, 0.0], "RPBE": [0.0, 0.0, 0.0], "range": [0.0, 0.0, 0.0], "range_without_RPBE": [0.0, 0.0, 0.0]}}}, "in_rev-vdW-DF2": {"apart": {"AlF2I*": "Al to 2 Al; F to 1 Al; I to 1 Al", "AlFI*": "Al to 2 Al; I to 1 Al", "F*": "F to 1 Al"}, "along_the_path": {"before": {"eV_against_the_top_on_the_structures_mesh": -0.51, "parting_Al1–F2_Å": 1.86, "bonded": "Al to 2 Al; F to 1 Al; I to 1 Al"}, "top": {"eV_against_the_top_on_the_structures_mesh": 0.0, "parting_Al1–F2_Å": 2.87, "bonded": "Al to 2 Al; F to 1 Al; I to 1 Al"}, "after": {"eV_against_the_top_on_the_structures_mesh": -0.01, "parting_Al1–F2_Å": 3.39, "bonded": "Al to 2 Al; F to 1 Al; I to 1 Al"}}, "at_the_top": {"bonds_to_the_slab_Å": {"Al1–Al(s)": [2.65, 2.66], "F2–Al(s)": [1.71], "I4–Al(s)": [2.68]}, "own_bonds_Å": {"Al1–F3": 1.67, "Al1–I4": 2.84}, "bader_charge_e": -1.46, "bader_charges_e": {"Al1": 1.03, "F2": -0.92, "F3": -0.88, "I4": -0.69}, "work_function_eV": {"clean": 4.22, "with_it": 5.1}, "largest_move_of_a_slab_atom_Å": 0.1, "wavenumbers_cm-1": "43i 39 52 84 99 110 127 147 151 209 528 790", "structure_Å": "Al1 0.00 0.00 2.24; F2 -1.06 2.63 1.79; F3 0.56 -0.11 3.81; I4 -2.80 0.06 2.71; Al(s) -0.37 -1.45 0.05; Al(s) 1.21 0.96 0.07; Al(s) -1.21 2.60 0.09; Al(s) -2.83 0.18 0.03"}}, "notes": ["No barrier was sought between the gas and its adsorbed state."], "run_times": ["a search for a fragment's poses with the learned potential PET-MAD (88 atoms): 412 s on 16 vCPUs (Intel Xeon).", "a search for a step's saddles with the learned potential PET-MAD (88 atoms): 1,404 s on 16 vCPUs (Intel Xeon).", "rev-vdW-DF2 search for a saddle and its ends in our DFT code, with the learned potential PET-MAD choosing the steps (88 atoms): 1,335 s on 16 vCPUs (Intel Xeon).", "rev-vdW-DF2 relaxation of a slab in our DFT code (84 atoms): 53 s on 16 vCPUs (Intel Xeon).", "rev-vdW-DF2 single point on a slab in our DFT code, with a search for lower electronic states, 3 runs (84 to 88 atoms): 37 to 404 s each on 16 vCPUs (AMD EPYC, Intel Xeon).", "r²SCAN+rVV10 single point on a slab in our DFT code, with a search for lower electronic states, 2 runs (84 to 88 atoms): 130 to 137 s each on 16 vCPUs (AMD EPYC, Intel Xeon).", "optB88-vdW single point on a slab in our DFT code, with a search for lower electronic states, 2 runs (84 to 88 atoms): 73 to 149 s each on 16 vCPUs (Intel Xeon).", "RPBE single point on a slab in our DFT code, with a search for lower electronic states, 2 runs (84 to 88 atoms): 44 to 49 s each on 16 vCPUs (AMD EPYC, Intel Xeon).", "searches for saddles and their ends with a learned potential, and not DFT (88 atoms): 21 s on one shared H100.", "rev-vdW-DF2 force constants of an adsorbate by finite differences in our DFT code (88 atoms): 292 s on 16 vCPUs (AMD EPYC)."]}